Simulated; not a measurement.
{"formula": "Ag2PbGeF8", "space_group": "P2/m", "property": "effective masses", "method": {"name": "r²SCAN without spin–orbit coupling or phonons, as the bare bands' conductivity masses, averaged over each edge's carriers at 300 K", "program": "The DFT code and BoltzTraP2 26.3.1"}, "notes": ["A carrier's mass is the harmonic mean over directions.", "The distance to the next band is the least at one k-point, among the states within 0.1 eV of the edge.", "Spin–orbit coupling on its heavy atoms can change the masses markedly.", "Values are capped at 50 mₑ. A heavier mass is only rough, and the interpolation's noise can make it far too light.", "Coordinates of k are in the reciprocal axes of the conventional cell.", "The remaining notes are on the crystal's structure and ground state.", "r²SCAN puts Cu's and Ag's filled d levels too high, so such a compound's gap is typically 1 to 2 eV too narrow, and can close.", "With spin–orbit coupling a gap in r²SCAN is usually too narrow, so it needn't be nearer the real one than the gap without."], "caution": "Some of these results are doubtful; see the notes after them.", "structure": {"cell": {"a": 4.388, "b": 7.346, "c": 5.525, "beta": 98.11}, "sites": [["Ag", "2i", 0, 0.2559, 0], ["Pb", "1g", 0.5, 0, 0.5], ["Ge", "1h", 0.5, 0.5, 0.5], ["F", "2m", -0.0193, 0, 0.2557], ["F", "2n", 0.1425, 0.5, 0.2999], ["F", "4o", 0.3795, 0.3185, 0.6897]], "relaxed_in": "r²SCAN", "starting_structure": "a calculated one from the Alexandria database"}, "values": {"electron_mass_mₑ": 0.86, "electron_masses_by_direction_mₑ": {"at 3° from the normal to the bc plane": 0.63, "at 3° from c": 0.88, "along b": 1.4}, "electron_density_of_states_mass_mₑ": 0.88, "effective_density_of_conduction_states_at_300_K_per_cm3": 2.1e+19, "conduction_bottom_at": "zone-boundary point k = (0, 0, 0.5)", "distance_to_the_next_conduction_band_eV": 2.08, "hole_mass_mₑ": 10, "hole_masses_by_direction_mₑ": {"along b": 4.7, "at 4° from c": 14, "at 4° from the normal to the bc plane": "over 50"}, "hole_density_of_states_mass_mₑ": 10, "effective_density_of_valence_states_at_300_K_per_cm3": 8.4e+20, "valence_top_at": "Γ", "distance_to_the_next_valence_band_eV": 0.24}, "ground_state": {"method": "r²SCAN", "program": "dft", "energy_above_hull_meV_per_atom": 51, "magnetic_order": "none"}, "notes_on_the_results": {"notes": ["Holes, whose edge lies at Γ: 4.70 mₑ along b, 14.0 at 4° from c and 84 at 4° from the normal to the bc plane, with a harmonic mean of 10.1. Their density-of-states mass, with all bands and valleys, is 10.4 mₑ. At the edge's own wavevector, the next band lies 0.43 eV lower. Among the states within 0.1 eV of the edge, that vertical distance falls to about 0.24 eV."], "on_the_method": {"known_error": "We have no test on bands as narrow as its holes', whose masses depend strongly on the functional, and whose real carriers often hop as small polarons."}}, "run_times": {"this_property": ["r²SCAN single point with band energies, 5 runs (12 atoms, 48 k-points): from 7 s (bands at 205 k-points) to 14 s (bands at 320 k-points) on 16 vCPUs (Intel Xeon), summing to 51 s.", "BoltzTraP2, band interpolation and Boltzmann transport (12 atoms, 3 bands, 556 irreducible k-points): 12 s on 4 vCPUs (AMD EPYC).", "Together these used 14 vCPU-minutes."]}}